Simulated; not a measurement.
{"formula": "GaSbO4", "space_group": "I4_1md", "property": "refractive index and optical absorption", "method": {"name": "r²SCAN by independent particles, moved to HSE06's gap, without excitons, local fields, phonons or spin–orbit coupling", "program": "dft", "known_error": "In our tests on 54 crystals with direct gaps over 1.2 eV, it missed the refractive index measured below the gap by 3% on average, while Abbe numbers were about a quarter too high, and absorption near the edge was often only half the measured."}, "notes": ["If p, d or f levels of Sb form a band edge, spin–orbit coupling mixes them, which can brighten a weak or forbidden transition, though not one that parity forbids, and can shrink the spread between polarisations.", "The onsets share the error of HSE06's gap. In our tests on 31 oxides and halides of Zn, Cd, Ga, In, Ge, Sn or Sb, HSE06's gap was nearly always narrower than the measured one, by 0.55 eV on average.", "The remaining notes are on the crystal's structure and ground state.", "The gap in r²SCAN is typically 20 to 30% too narrow, by our tests."], "structure": {"cell": {"a": 6.509, "c": 6.091}, "sites": [["Ga", "4a", 0, 0, 0], ["Sb", "4a", 0, 0, 0.4858], ["O", "8b", 0, 0.1917, 0.7418], ["O", "8b", 0, 0.1976, 0.2445]], "relaxed_in": "r²SCAN", "starting_structure": "a calculated one from the Open Quantum Materials Database"}, "values": {"refractive_index_at_long_wavelengths": 1.94, "electronic_permittivity": 3.76, "refractive_index_at_589_nm": 1.97, "refractive_index_at_589_nm_by_polarisation": {"across c": 1.95, "along c": 2.03}, "birefringence_at_long_wavelengths": 0.086, "birefringence_at_589_nm": 0.083, "abbe_number": 34, "onset_of_direct_absorption_at_1_per_μm_eV": 3.5, "onset_above_band_gap_eV": 0.66, "onset_of_direct_absorption_at_10_per_μm_eV": 5.21, "direct_absorption_at_589_nm_per_μm": 0, "efficiency_of_an_ideal_solar_cell_0.5_μm_thick_by_direct_absorption_percent": 1.1}, "ground_state": {"method": "r²SCAN", "program": "dft", "energy_above_hull_meV_per_atom": 0, "magnetic_order": "none"}, "notes_on_the_results": {"notes": ["Every transition is moved up by 1.11 eV, which makes the least direct gap 2.84 eV, as in HSE06. That is also its band gap.", "The transition across r²SCAN's least direct gap, at Γ, is forbidden or nearly so: its Kane energy 2|p|²/m is under 0.01 eV. The first transition at that point whose mean Kane energy is 1 eV or more lies 0.63 eV higher.", "Direct absorption that is under 1 per μm, but can still matter in a thick piece, begins at the least direct gap of 2.84 eV.", "Some polarisation reaches 1 per μm at 3.48 eV, and at 4.36 eV all of them do, a spread of 0.88 eV. By axis, it is first reached at 3.48 eV across c and 4.36 eV along c.", "Sunlight (AM1.5G) offers 2.8 mA/cm² above the band gap of 2.84 eV, of which a film 500 nm thick on a mirror, with no reflection at its front, absorbs 0.5. With only the radiative loss of a perfect absorber with that gap, a film's efficiency would be 1.1%."]}, "run_times": {"this_property": ["HSE06 single point (12 atoms, 4×4×4 k-mesh): 10 s on 16 vCPUs (AMD EPYC).", "r²SCAN single point with independent-particle optics, 2 runs (12 atoms, 5×5×5 k-mesh): 11 s (1 k-point for the optics, 17 empty bands) and 77 s (32 empty bands) on 4 vCPUs (AMD EPYC).", "Together these used 8.5 vCPU-minutes."]}}